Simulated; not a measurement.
{"formula": "CrFeP", "space_group": "Pnma", "property": "band gap", "method": {"name": "HSE06, without phonons or spin–orbit coupling", "program": "dft", "known_error": "In our tests HSE06 closed several narrow gaps, of up to 0.3 eV, and an optical one of 0.75 eV. A zero can also be false where the real crystal has a lower symmetry."}, "notes": ["The run keeps the crystal's symmetry, so it could miss a gap that needs orbitals or charges to order.", "The remaining notes are on the crystal's structure and ground state.", "r²SCAN's large moments can open a gap in a chalcogenide or pnictide of Fe, Co or Ni that is really a metal, as FeSe is, though a real gap may also be over twice as wide.", "r²SCAN can choose the wrong magnetic order, or give one to a crystal that really has none."], "caution": "Some of these results are doubtful; see the notes after them.", "structure": {"cell": {"a": 5.854, "b": 3.576, "c": 6.566}, "sites": [["Cr", "4c", 0.0211, 0.25, 0.175], ["Fe", "4c", 0.1443, 0.25, 0.563], ["P", "4c", 0.2752, 0.25, 0.876]], "relaxed_in": "r²SCAN", "starting_structure": "a measured one from the Crystallography Open Database"}, "values": {"band_gap_eV": 0.0}, "ground_state": {"method": "r²SCAN", "program": "dft", "energy_above_hull_meV_per_atom": 0, "band_gap_eV": 0.58, "magnetic_order": "antiferromagnetic"}, "notes_on_the_results": {"notes": ["HSE06's gap comes out well under the semilocal one, so its electrons may have settled in another state.", "The valence and conduction bands overlap, by at least 0.16 eV.", "The moments change markedly in HSE06: one on Fe is 1.24 μB, against 0.31 μB in r²SCAN."]}, "run_times": {"this_property": ["HSE06 single point with band energies (12 atoms, 54 k-points, bands at 6 k-points, spin-polarised): 4.6 min on 16 vCPUs (AMD EPYC).", "HSE06 single point (12 atoms, 54 k-points, spin-polarised): 2.4 min on 16 vCPUs (AMD EPYC).", "Together these used 1.9 vCPU-hours."]}}